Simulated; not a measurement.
{"formula": "CuGaCrO4", "space_group": "P4_122", "property": "relaxed structure and formation energy", "method": {"name": "r²SCAN+U (U = 1 eV on Cr)", "program": "dft", "known_error": "On oxides and halides with a U in our tests, it missed measured formation enthalpies by 0.03 eV per atom and volumes by 1% on average. Its competing phases and elements may have used any of our builds. Put on one zero, their energies agreed within 0.13 meV per atom in nine of ten, but about one magnetic run in fifty ended in another state."}, "notes": ["A learned potential took the relaxation's first steps, and DFT finished it. No distortion of lower symmetry was looked for, except any that an order of spins or orbitals brings, so the crystal may be unstable against one.", "The hull is built from a list of measured and predicted phases of these elements, in the same method. Most of those were relaxed by a learned potential and then loosely by DFT, which in a few left the potential's cell as it was.", "The energies of the metals with a U, and of O₂, F₂ and Cl₂, each have a shift that is fitted to measured formation enthalpies.", "A label such as O1 counts that element's sites, in the structure's order.", "Our list of phases has no other structure of this formula, so none was compared.", "r²SCAN binds monovalent Cu in oxides too weakly against divalent Cu and the metal, by about 0.1 eV for each Cu atom in our test against measurement. So it makes Cu₂O unstable against CuO and Cu, though the real one is stable.", "Its gap is called direct or indirect in the zone of the magnetic cell, which is twice as large as the crystal's primitive cell and folds its bands.", "r²SCAN+U can choose the wrong magnetic order, or give one to a crystal that really has none."], "caution": "Some of these results are doubtful; see the notes after them.", "values": {"formation_energy_eV_per_atom": -1.827, "energy_above_hull_meV_per_atom": 40, "band_gap_eV": 0.74, "gap_is_direct": false, "least_direct_gap_eV": 0.82, "density_g_per_cm3": 5.79, "volume_Å3_per_atom": 10.21, "magnetic_order": "antiferromagnetic", "kind_of_order_is_decided_in_this_method": true, "net_moment_μB_per_formula_unit": 0.0, "dimensions_of_bonding": 3, "is_polar": false, "nearest_neighbours_Å": {"Ga–O": 1.84, "Cr–O": 1.94, "Cu–O": 1.98}, "neighbours": {"Cu": "6 O (2 at 1.98, 2 at 2.05 and 2 at 2.22 Å) [CuO₆ octahedron, uneven bonds, angles 84 to 97°]", "Ga": "4 O (2 at 1.84 and 2 at 1.90 Å) [GaO₄ tetrahedron]", "Cr": "6 O (2 at 1.94, 2 at 2.00 and 2 at 2.04 Å) [CrO₆ octahedron, angles 85 to 94°]", "O1": "1 Ga at 1.84 Å, 1 Cr at 1.94 Å and 2 Cu at 1.98 and 2.22 Å", "O2": "1 Ga at 1.90 Å, 2 Cr at 2.00 and 2.04 Å and 1 Cu at 2.05 Å"}, "shortest_distances_of_other_pairs_Å": {"Cu–Cr": 2.89, "Cu–Cu": 2.92, "Cr–Cr": 2.98, "Cu–Ga": 3.38, "Ga–Cr": 3.39, "Ga–Ga": 3.59}, "lowest_mixture_of_other_formulas": [{"formula": "Cr2O3", "space_group": "R-3c", "share_of_atoms": 0.357, "formation_energy_eV_per_atom": -2.375, "structure_is_from": "the Materials Project"}, {"formula": "Ga2O3", "space_group": "C2/m", "share_of_atoms": 0.357, "formation_energy_eV_per_atom": -2.176, "structure_is_from": "the Materials Project"}, {"formula": "CuO", "space_group": "C2/c", "share_of_atoms": 0.286, "formation_energy_eV_per_atom": -0.845, "structure_is_from": "the Materials Project"}], "energy_above_that_mixture_meV_per_atom": 40}, "structure": {"cell": {"a": 5.783, "c": 8.55}, "sites": [["Cu", "4a", 0, 0.244, 0], ["Ga", "4c", 0.2509, 0.2509, 0.375], ["Cr", "4b", 0.5, 0.2463, 0], ["O", "8d", 0.0164, 0.2557, 0.7407], ["O", "8d", 0.2549, 0.4894, 0.9883]], "relaxed_in": "r²SCAN+U (U = 1 eV on Cr)", "before_relaxation": {"source": "a calculated one from the Open Quantum Materials Database", "space_group": "P4_122", "cell": {"a": 5.82, "c": 8.454}, "sites": [["Cu", "4a", 0, 0.2426, 0], ["Ga", "4c", 0.2505, 0.2505, 0.375], ["Cr", "4b", 0.5, 0.245, 0], ["O", "8d", 0.0149, 0.2538, 0.7435], ["O", "8d", 0.254, 0.4878, 0.9903]]}}, "notes_on_the_results": {"notes": ["Through its 6 O, Cu shares edges with 2 Cu and 4 Cr, and corners with 6 Ga. Through its 4 O, Ga shares corners with 6 Cu and 6 Cr. Through its 6 O, Cr shares edges with 4 Cu and 2 Cr, and corners with 6 Ga.", "The formation energy is relative to fcc Cu, α-Ga, Cr's fitted energy and O₂'s fitted energy.", "Occupations of the d shells' natural orbitals, out of 1 for each spin, with U = 1 eV on Cr: Cr, majority 0.98 × 3, 0.31, 0.29 and minority 0.25, 0.23, 0.10, 0.09, 0.08.", "The crystal has moments on Cu, which has no U, and in our tests on such compounds the gap in r²SCAN+U was typically a third of HSE06's."]}, "run_times": {"relaxation_and_ground_state": ["The learned potential PET-OMat, first guess at the structure, which DFT may not use (28 atoms): 9 s on 4 vCPUs (Intel Xeon).", "r²SCAN+U single point, 5 runs (28 atoms): from 21 s (64 k-points, light settings) to 39 s (64 k-points, spin-polarised, light settings) on 4 vCPUs (AMD EPYC), summing to 2.7 min.", "r²SCAN+U single point, 14 runs (spin-polarised): from 13 s (28 atoms, 64 k-points, light settings) to 84 s (56 atoms, 96 k-points) on 16 vCPUs (AMD EPYC), summing to 7.2 min.", "r²SCAN+U search for the lowest filling of the orbitals (28 atoms, 8 k-points, spin-polarised, light settings): 1.9 min on 4 vCPUs (AMD EPYC).", "r²SCAN+U relaxation, 2 runs (spin-polarised): 30 s (28 atoms, 64 k-points, 7 steps) and 87 s (56 atoms, 36 k-points, 5 steps) on 16 vCPUs (AMD EPYC).", "r²SCAN+U single point with band energies, 3 runs (56 atoms, 96 k-points, spin-polarised): from 98 s (bands at 17 k-points) to 3.0 min (bands at 73 k-points) on 16 vCPUs (AMD EPYC), summing to 7.0 min.", "Together these used 4.6 vCPU-hours."]}}